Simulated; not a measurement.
{"formula": "Pt9CuAl2", "space_group": "P4/mmm", "property": "orbital make-up of the electronic states", "method": {"name": "r²SCAN, with Löwdin's projections of the states", "program": "our DFT code", "known_error": "In our tests on 61 crystals, our DFT code and VASP agreed within 0.05 eV on a centre and 1 point on a share nine times in ten, but another choice of orbitals often changes a share by 10 to 60% of itself, and typically moves a centre by 0.1 eV, or by 0.3 for an early metal's d and 0.7 for a metal's p."}, "notes": ["Our DFT code projects the states on free atoms' orbitals, made orthogonal by Löwdin's method, and our own script averages over energy, so counts and shares are approximate.", "A shell's centre is the mean energy of the middle 80% of its filled states, over all its element's atoms, and its marks are the means around their 10% and 90% points. Its count includes its share of the bonds, so a formally empty shell has one too.", "Energies are from the Fermi level, and states are counted down to −12 eV, or −17 for Al 3p. A shell may have gaps between its marks, so its centre is a mean and needn't be a level. Weight in a distant band can pull a mark far out, and the centre too.", "Densities of states are of both spins, and are converged to about 5%, except beside narrow peaks and in dips. Those at the Fermi level are averaged over about 0.1 eV, so beside a steep edge they take in its tail.", "The rest of the states lies in shells that aren't named, such as most elements' outer s, or in no orbital, as between the atoms. Most metals' empty p shells aren't projected on, so their neighbours' counts and shares take in part of that weight.", "These states are calculated without spin–orbit coupling, which would split Pt 5d."], "structure": {"cell": {"a": 3.881, "c": 11.657}, "sites": [["Pt", "1a", 0, 0, 0], ["Pt", "2e", 0, 0.5, 0.5], ["Pt", "2g", 0, 0, 0.334], ["Pt", "4i", 0, 0.5, 0.167], ["Cu", "1c", 0.5, 0.5, 0], ["Al", "2h", 0.5, 0.5, 0.3291]], "relaxed_in": "r²SCAN", "starting_structure": "a calculated one from the Alexandria database"}, "values": {"filled_shells": {"Pt 5d": {"electrons_per_atom": 9.0, "centre_eV": -3.58, "lower_mark_eV": -6.2, "upper_mark_eV": -1.0}, "Cu 3d": {"electrons_per_atom": 9.7, "centre_eV": -2.25, "lower_mark_eV": -4.0, "upper_mark_eV": -0.9}, "Al 3p": {"electrons_per_atom": 2.1, "centre_eV": -5.09, "lower_mark_eV": -8.1, "upper_mark_eV": -1.7}}, "states_at_the_fermi_level_per_eV_per_atom": 0.87, "mean_states_per_eV_per_atom_in_ranges_from_the_fermi_level": {"−1.5 to 0 eV": 0.98, "−0.3 to 0 eV": 0.84, "0 to 0.3 eV": 0.75, "0 to 1.5 eV": 0.32}, "shares_at_the_fermi_level_percent": {"Pt 5d": 78, "Cu 3d": 5, "Al 3p": 2, "the rest": 15}, "states_at_the_fermi_level_per_eV_per_atom_of_its_element": {"Pt 5d": 0.9, "Cu 3d": 0.47, "Al 3p": 0.13}}, "ground_state": {"method": "r²SCAN", "program": "our DFT code", "energy_above_hull_meV_per_atom": 27, "magnetic_order": "none"}, "notes_on_the_results": {"notes": ["Within 1.5 eV of the Fermi level the density of states, per eV and atom and averaged over about 0.1 eV, is highest (1.40) at −1.25 eV. Within 1.5 eV of the Fermi level it is lowest (0.065) at +1.10 eV."]}, "run_times": {"this_property": ["Our DFT code, r²SCAN single point with density of states (12 atoms, 243 k-points, 1,734-point k-mesh for the density of states): 22 s on 16 vCPUs (Intel Xeon)."]}}